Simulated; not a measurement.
{"formula": "Li3TaO4", "space_group": "C2/m", "property": "large polarons", "method": {"name": "r²SCAN, by Fröhlich's model and Feynman's solution of it, from the band masses, the Born charges and the vibrations at Γ", "program": "dft", "known_error": "In our tests on six simple semiconductors and halides, the electrons' coupling lay within 20% of the value that follows from measurements in five (listed by Devreese, arXiv:cond-mat/0004497) and was half of it in CuCl (whose measured phonon we took from memory), and holes, edges of d or f bands and compounds of Pb, Bi or Po weren't tested."}, "notes": ["Spin–orbit coupling is left out. Where an edge is made of the levels of Ta, other than s levels, it can change that carrier's mass severalfold, and the other values change with the mass.", "Masses are in electron masses, at the polar phonons' energy from each band edge, and α is the Fröhlich coupling. The model leaves out short-range forces, which can trap a carrier whatever its α.", "Here k is in the reciprocal vectors of the cell that is given.", "The remaining notes are on the crystal's structure and ground state.", "In a wide-gap oxide of Ti, V, Nb, Ta, Mo or W, the gap in r²SCAN is typically 0 to 15% below the measured edge of absorption, by our tests."], "caution": "The crystal's structure or ground state is in some doubt; see the notes after the results.", "structure": {"cell": {"a": 9.82, "b": 3.041, "c": 5.113, "beta": 102.5}, "sites": [["Li", "2a", 0, 0, 0], ["Li", "4i", 0.2486, 0, 0.7925], ["Ta", "2d", 0, 0.5, 0.5], ["O", "4i", 0.1119, 0, 0.3907], ["O", "4i", 0.38, 0, 0.1451]], "relaxed_in": "r²SCAN", "starting_structure": "a calculated one from the Open Quantum Materials Database"}, "values": {"electron_frohlich_coupling": 3.82, "electron_polaron_binding_meV": 309, "electron_polaron_mass_m_e": null, "hole_frohlich_coupling": 4.28, "hole_polaron_binding_meV": 345, "hole_polaron_mass_m_e": null, "mean_longitudinal_polar_phonon_meV": 76}, "ground_state": {"method": "r²SCAN", "program": "dft", "energy_above_hull_meV_per_atom": 60, "magnetic_order": "none"}, "notes_on_the_results": {"notes": ["ε∞ is 3.72 and ε₀ is 35.5, and 1/ε∞ − 1/ε₀, as a mean over directions, is 0.233. The longitudinal polar modes that screen most lie between 49 and 99 meV.", "Electrons, at the zone-boundary point k = (1, 0, 0): the conductivity mass is 1.1, and α uses ⟨√m⟩² = 1.5. Summed over the polar modes, α is 3.82, and with a mean phonon of 77 meV the length √(ħ/2mω) is 5.8 Å. The polaron is bound by 309 meV, and its mass is 4.1. With the band's anisotropy, the coupling adds to the polaron's mass, to first order, as α = 5.60 would in a round band. By direction and band, the masses run from about 0.45 to 14 or more, so one mass stands for them only roughly. The polaron's mass counts as no value, since at so strong a coupling it rises steeply with any error in α, and the carrier may trap itself.", "Holes, at the zone-boundary point k = (1, 0, −0.5): the conductivity mass is 1.5, and α uses ⟨√m⟩² = 1.8. Summed over the polar modes, α is 4.28, and with a mean phonon of 76 meV the length √(ħ/2mω) is 5.3 Å. The polaron is bound by 345 meV, and its mass is 5.9. With the band's anisotropy, the coupling adds to the polaron's mass, to first order, as α = 5.64 would in a round band. By direction and band, the masses run from about 0.67 to 8.4 or more, so one mass stands for them only roughly. The polaron's mass counts as no value, since at so strong a coupling it rises steeply with any error in α, and the carrier may trap itself.", "Each band within 0.12 eV of an edge is calculated out to 0.4 Å⁻¹ from it, and interpolated smoothly between the calculated directions. The conductivity mass is from the carriers' mean squared speed in those bands, by Boltzmann's weights. Their kT is set to two fifths of the phonons' energy, so that a parabolic band's current would be carried at that energy.", "For the coupling and the range of masses, a band is taken as a parabola in each direction, which understates α and the polaron's mass where it flattens further out. Where it doesn't reach the phonons' energy, the parabola is fitted where it comes nearest to that, and is rough. In the coupling, a split-off band counts by its Boltzmann factor at 300 K, or is left out if it's over 0.04 eV away and flat in some direction. A polaron's mass is the conductivity mass times the factor that Feynman's whole solution gives for the ellipsoid that best fits its band.", "The remaining notes are on the crystal's structure and ground state.", "The crystal lies 60 meV per atom above another structure of this formula, a measured one (COD 2202041) in space group C2/c."]}, "run_times": {"this_property": ["r²SCAN DFPT Γ-point phonons, permittivity and Born charges with their ground state (8 atoms, 128 k-points, further k-points of its own for the field's response): 11 s on 16 vCPUs (Intel Xeon).", "r²SCAN single point with band energies, 5 runs (8 atoms, 128 k-points): from 8 s (bands at 15 k-points) to 13 s (bands at 105 k-points) on 4 vCPUs (Intel Xeon), summing to 50 s.", "r²SCAN single point with band energies, 9 runs (8 atoms, 128 k-points): from 3 s (bands at 10 k-points) to 19 s (bands at 20 k-points) on 4 vCPUs (Intel Xeon), summing to 96 s.", "Together these used 13 vCPU-minutes."]}}